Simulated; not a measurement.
{"formula": "Ca3La5Te8", "space_group": "R-3m", "property": "relaxed structure and formation energy", "method": {"name": "r²SCAN+rVV10", "program": "dft"}, "notes": ["A learned potential took the relaxation's first steps, and DFT finished it. No distortion of lower symmetry was looked for, except any that an order of spins or orbitals brings, so the crystal may be unstable against one.", "The values with spin–orbit coupling rest on a further run, with no atom moved. All the others leave it out.", "The hull is built from a list of measured and predicted phases of these elements, in the same method. Most of those were relaxed by a learned potential and then loosely by DFT, which in a few left the potential's cell as it was.", "The states at the Fermi level are averaged over about 0.1 eV.", "A label such as La1 counts that element's sites, in the structure's order.", "The formation energy is relative to fcc Ca, double hcp La and trigonal Te.", "Our list of phases has no other structure of this formula, so none was compared."], "values": {"formation_energy_eV_per_atom": -1.839, "energy_above_hull_meV_per_atom": 35, "cohesive_energy_eV_per_atom": 4.83, "band_gap_eV": 0.0, "states_at_fermi_level_per_eV_per_atom": 0.47, "unenhanced_sommerfeld_coefficient_mJ_per_K2_per_mol_of_atoms": 1.1, "density_g_per_cm3": 5.78, "volume_Å3_per_atom": 32.98, "magnetic_order": "none", "formation_energy_with_spin_orbit_eV_per_atom": -1.832, "band_gap_with_spin_orbit_eV": 0.0, "states_at_fermi_level_with_spin_orbit_per_eV_per_atom": 0.47, "dimensions_of_bonding": 3, "is_polar": false, "nearest_neighbours_Å": {"Ca–Te": 3.16, "La–Te": 3.21}, "neighbours": {"Ca": "6 Te at 3.16 Å [CaTe₆ octahedron]", "La1": "6 Te at 3.21 Å [LaTe₆ octahedron]", "La2": "6 Te at 3.21 Å [LaTe₆ octahedron]", "La3": "6 Te (2 at 3.25 and 4 at 3.26 Å) [LaTe₆ octahedron]", "Te1": "3 Ca at 3.16 Å and 3 La at 3.25 Å", "Te2": "2 Ca at 3.16 Å and 4 La (2 at 3.21 and 2 at 3.26 Å)"}, "lowest_mixture_of_other_formulas": [{"formula": "LaTe", "space_group": "Fm-3m", "share_of_atoms": 0.625, "formation_energy_eV_per_atom": -1.842, "structure_is_from": "the Materials Project"}, {"formula": "CaTe", "space_group": "Fm-3m", "share_of_atoms": 0.375, "formation_energy_eV_per_atom": -1.927, "structure_is_from": "the Materials Project"}], "energy_above_that_mixture_meV_per_atom": 35}, "structure": {"cell": {"a": 9.041, "c": 22.366}, "sites": [["Ca", "9d", 0.5, 0, 0.5], ["La", "3a", 0, 0, 0], ["La", "3b", 0, 0, 0.5], ["La", "9e", 0.5, 0, 0], ["Te", "6c", 0, 0, 0.2464], ["Te", "18h", 0.164, 0.836, 0.086]], "relaxed_in": "r²SCAN+rVV10", "before_relaxation": {"source": "a calculated one from the Alexandria database", "space_group": "R-3m", "cell": {"a": 9.08, "c": 22.493}, "sites": [["Ca", "9d", 0.5, 0, 0.5], ["La", "3a", 0, 0, 0], ["La", "3b", 0, 0, 0.5], ["La", "9e", 0.5, 0, 0], ["Te", "6c", 0, 0, 0.2468], ["Te", "18h", 0.1643, 0.8357, 0.0857]]}}, "notes_on_the_results": {"notes": ["Through its 6 Te, Ca shares edges with 4 Ca and 8 La, and corners with 6 La. Through their 6 Te, La1 and La2 each share edges with 6 Ca and 6 La, and corners with 6 La (La–Te–La 177°). Through its 6 Te, La3 shares edges with 4 Ca and 8 La, and corners with 6 Ca.", "No lower state came from starting with parallel or opposed spins."], "on_the_method": {"known_error": "On compounds with a large volume per atom in our tests, it missed measured formation enthalpies by 0.06 eV per atom and volumes by 1.7% on average. Its competing phases and elements may have used any of our builds. Put on one zero, their energies agreed within 0.13 meV per atom in nine of ten, but about one magnetic run in fifty ended in another state."}}, "run_times": {"relaxation_and_ground_state": ["The learned potential PET-MAD, first guess at the structure, which DFT may not use (16 atoms): 10 s on 4 vCPUs (Intel Xeon).", "r²SCAN+rVV10 single point, 2 runs (16 atoms): 28 s (4×4×4 k-mesh, light settings) and 32 s (16 k-points, spin-polarised) on 4 vCPUs (Intel Xeon).", "r²SCAN+rVV10 single point, 9 runs (16 atoms): from 6 s to 27 s (both of those: 4×4×4 k-mesh, spin-polarised, light settings) on 16 vCPUs, summing to 2.1 min.", "r²SCAN+rVV10 relaxation (16 atoms, 4×4×4 k-mesh, 4 steps): 8 s on 16 vCPUs (AMD EPYC).", "r²SCAN+rVV10 single point with band energies (16 atoms, 108 k-points, bands at 60 k-points): 16 s on 16 vCPUs (AMD EPYC).", "r²SCAN+rVV10 single point with density of states (16 atoms, 50 k-points, 400-point k-mesh for the density of states): 24 s on 16 vCPUs (Intel Xeon).", "r²SCAN+rVV10+SOC single point with density of states (16 atoms, 50 k-points, 400-point k-mesh for the density of states): 39 s on 16 vCPUs (AMD EPYC).", "Together these used 62 vCPU-minutes."]}}